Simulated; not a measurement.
{"material": "amorphous SiO₂/largely crystalline HfO₂ with an oxide layer of 50% Ba and 50% Te", "family": "dipole layers between amorphous silica and largely crystalline hafnia", "design": {"dopant": "Te", "codopant": "Ba", "share": 50}, "added_cations_1e14_per_cm2": {"Ba": 3.63, "Te": 3.63}, "method": "Learned potentials made this structure. NEP89 quenched the two films, and PET-MAD relaxed them, and then, with every mass set to 25 u, melted the middle of the stack at 5000 K, held it at 3200 K for 4.5 ps, cooled it to 1400 K in 9 ps and then to 100 K, and relaxed it. r²SCAN at 500 eV (PAW, Γ point, dipole correction) then relaxed it for up to 12 steps, towards 0.12 eV/Å. Atoms tagged 0 stayed where the potentials put them, and those tagged 2 moved as one body. The undoped stacks' and crystalline oxides' values were calculated beforehand in the DFT code, with the same PAW files. A threshold shift is the vacuum step of a blank, which is the same stack with a layer of HfO₂, less this stack's.", "check_against_measurements": "This method missed its check: for six elements, differences between mean shifts were 0.32 V off, where 0.25 was allowed and predicting no change gives 0.44. That supports a large change's direction, and not its size. The other quantities are unchecked. No measured shift was compared for Ba. No measured shift was compared for Te.", "limits": "There is no silicon channel, gate metal or fixed charge, and the layer was put at the interface by hand. The potentials have no explicit long-range electrostatics. PET-MAD's energies favour large dipoles more than r²SCAN's do, so it probably exaggerates differences between layers. The slab's free faces can set its gap. The melt's height is fixed by an assumed volume for each oxide, which the added thickness mostly repeats.", "note": "This is one small glass. Its step scatters from glass to glass by 0.6 to 1.2 V, depending on the layer, so only the mean of many is a prediction. A state's shares are as the DFT code divides it among the atoms, and another division would give other shares.", "zero_of_the_shifts": "The blank only adds HfO₂ to HfO₂, which should shift nothing, yet its vacuum step lies 0.26 ± 0.05 V from that of the stack with no layer, for an unknown cause. So the zero of these shifts is unsure by about that much, and those from the blank were mostly more negative than the measured ones.", "threshold_shift_of_all_cells_V": {"mean": -1.042, "standard_error": 0.08, "cells": 127, "mean_from_the_stack_with_no_layer": -0.766}, "r2SCAN": {"vacuum_step_hafnia_less_silica_eV": 0.11, "slab_gap_eV": 2.43, "highest_filled_state_shares": {"O": 0.95, "Si": 0.02, "Hf": 0.01, "Ba": 0.02, "Te": 0.01}, "lowest_empty_state_shares": {"O": 0.42, "Si": 0.0, "Hf": 0.05, "Ba": 0.05, "Te": 0.48}, "threshold_shift_V": -1.635, "largest_force_left_eV_per_angstrom": 0.106, "dopants": {"Ba": {"effective_coordination_number": 4.85, "oxygen_bond_angstrom": 2.654, "share_of_its_oxygens_on_Si": 0.53, "share_of_its_oxygens_on_Hf": 0.33}, "Te": {"effective_coordination_number": 3.11, "oxygen_bond_angstrom": 1.9, "share_of_its_oxygens_on_Si": 0.25, "share_of_its_oxygens_on_Hf": 0.42}}, "Si_O_Si_bridges": 43, "oxygens_on_one_Si": 10, "O_O_bonds": 0}, "structure_from_the_learned_potentials": {"cell_angstrom": [10.5, 10.5, 30.0], "elements": "O Si Si O O O Si O O O O Si O Si Si O Si Si O O O Si Si O O O O O O O O O Si O O O Si Si O O O Si O O O O Si O Si O Si O O O O Si O O Si Si O O Si Si O O Si O Si O O O Hf O O Hf O O Hf O O O Hf Hf Hf O O Hf O O Hf O O Hf O O O Hf O O O O O O Hf Hf O O O O O O O O O O O Hf Hf O O O O O O Hf Hf O O Hf O O Hf Hf Hf O O O O Hf O Hf Hf Hf Ba Ba O Te O O O O O Ba Te Ba O O O O Te Te O O", "tags": "11011110011110101111101110110111100101000000001100000110011111001001000012212211222112212211122211111112211121121222122111212212221122222111122111111111111111111111", "positions_angstrom": [[1.519, 2.635, 9.769], [1.632, 8.113, 9.477], [0.545, 3.571, 8.884], [1.659, 3.806, 12.266], [10.478, 4.707, 9.887], [8.964, 3.445, 11.782], [5.156, 1.946, 11.478], [4.433, 6.752, 5.297], [5.133, 9.379, 5.793], [5.694, 8.636, 12.868], [4.856, 5.477, 9.533], [10.021, 6.091, 10.551], [9.504, 10.068, 10.875], [8.955, 9.348, 6.934], [4.754, 9.614, 12.089], [5.259, 4.156, 5.353], [2.023, 6.978, 16.401], [9.614, 10.028, 12.525], [0.679, 9.52, 12.684], [5.57, 1.448, 10.015], [9.81, 5.891, 12.149], [8.358, 6.497, 8.188], [1.911, 10.052, 11.796], [6.562, 2.622, 11.96], [3.851, 2.849, 11.309], [4.256, 7.725, 7.735], [8.696, 6.568, 9.76], [1.828, 5.496, 15.662], [6.817, 6.023, 8.111], [4.993, 0.692, 12.5], [8.715, 8.777, 13.144], [9.289, 0.865, 13.287], [5.776, 10.445, 9.479], [9.848, 2.943, 7.91], [9.446, 10.3, 8.148], [3.202, 9.326, 12.479], [4.066, 5.213, 5.731], [2.197, 2.697, 11.289], [5.896, 3.523, 7.764], [5.955, 1.586, 5.838], [10.474, 4.151, 5.621], [6.244, 3.152, 6.218], [1.408, 8.662, 7.971], [2.59, 8.597, 5.73], [10.284, 9.016, 6.008], [8.441, 7.936, 7.508], [7.768, 2.931, 10.848], [8.359, 1.719, 9.933], [6.064, 0.06, 6.452], [7.864, 3.404, 6.031], [1.165, 8.214, 6.438], [2.559, 4.74, 5.284], [1.379, 4.453, 7.787], [7.282, 9.883, 9.564], [1.983, 1.156, 11.852], [1.242, 4.994, 6.235], [0.971, 6.608, 6.267], [2.686, 6.855, 9.479], [9.045, 4.627, 12.919], [8.712, 0.151, 9.602], [4.877, 9.5, 10.445], [7.137, 4.111, 9.935], [9.262, 3.897, 6.696], [3.867, 6.323, 8.524], [1.947, 9.47, 10.282], [5.434, 0.229, 7.952], [4.122, 8.143, 6.137], [0.494, 7.37, 10.369], [6.134, 4.733, 8.825], [9.126, 5.378, 7.337], [7.634, 10.082, 6.295], [3.843, 5.244, 7.33], [3.969, 2.22, 19.284], [5.576, 7.636, 22.9], [5.575, 10.36, 22.706], [0.207, 2.23, 19.358], [9.075, 7.636, 22.898], [7.327, 5.15, 24.661], [0.364, 7.436, 19.352], [0.26, 3.68, 20.808], [9.078, 10.359, 22.707], [0.325, 2.709, 24.711], [9.076, 3.857, 24.288], [9.078, 4.851, 20.595], [7.331, 2.195, 19.48], [3.825, 5.15, 24.661], [9.074, 2.385, 22.898], [3.748, 7.426, 19.272], [3.825, 7.958, 24.713], [7.325, 2.708, 24.716], [9.105, 10.062, 20.578], [0.322, 1.014, 21.032], [9.108, 6.15, 19.079], [9.077, 9.106, 24.29], [0.326, 7.958, 24.712], [0.326, 10.401, 24.663], [9.003, 0.948, 19.098], [2.083, 4.666, 20.631], [5.653, 5.968, 18.768], [9.124, 8.658, 19.029], [7.338, 3.695, 20.858], [7.23, 10.11, 15.295], [0.324, 8.934, 20.877], [0.324, 5.151, 24.661], [2.076, 3.856, 24.287], [7.424, 7.541, 19.308], [4.005, 6.218, 20.974], [0.601, 1.881, 16.971], [7.325, 10.399, 24.663], [3.721, 0.978, 20.895], [5.624, 3.354, 19.001], [9.077, 5.11, 22.703], [3.903, 3.675, 20.798], [2.076, 10.359, 22.706], [5.576, 5.11, 22.705], [5.576, 2.385, 22.9], [5.679, 0.878, 19.111], [5.576, 3.857, 24.288], [7.325, 6.521, 23.187], [2.047, 6.058, 19.295], [0.64, 7.151, 17.326], [0.243, 6.216, 21.078], [2.076, 2.385, 22.898], [9.049, 3.442, 18.927], [3.826, 2.709, 24.714], [3.825, 1.27, 23.189], [5.593, 4.82, 20.552], [7.326, 7.958, 24.715], [2.075, 5.11, 22.704], [2.076, 9.106, 24.289], [2.081, 3.147, 19.146], [5.569, 8.492, 19.102], [0.325, 6.52, 23.187], [5.576, 9.107, 24.29], [0.324, 1.27, 23.188], [2.075, 7.637, 22.896], [3.826, 10.4, 24.664], [3.442, 1.537, 17.23], [1.621, 0.587, 18.964], [2.069, 9.958, 20.657], [3.816, 8.933, 20.855], [7.325, 1.271, 23.189], [3.825, 6.521, 23.187], [5.567, 9.983, 20.566], [1.654, 3.222, 14.684], [2.24, 6.753, 13.22], [7.343, 1.006, 21.092], [1.889, 0.494, 17.085], [7.346, 7.173, 17.175], [2.097, 8.612, 19.089], [9.736, 4.101, 14.259], [3.43, 7.062, 17.287], [7.018, 4.418, 16.535], [7.55, 2.068, 14.522], [6.4, 6.688, 12.766], [9.609, 5.142, 16.728], [7.272, 6.255, 20.957], [7.015, 7.205, 14.588], [7.506, 5.017, 13.26], [4.812, 5.978, 13.316], [5.947, 5.916, 16.767], [8.253, 8.626, 15.06], [2.044, 8.079, 15.238], [7.357, 8.989, 20.808]]}, "structure_after_r2SCAN": {"cell_angstrom": [10.5, 10.5, 30.0], "elements": "O Si Si O O O Si O O O O Si O Si Si O Si Si O O O Si Si O O O O O O O O O Si O O O Si Si O O O Si O O O O Si O Si O Si O O O O Si O O Si Si O O Si Si O O Si O Si O O O Hf O O Hf O O Hf O O O Hf Hf Hf O O Hf O O Hf O O Hf O O O Hf O O O O O O Hf Hf O O O O O O O O O O O Hf Hf O O O O O O Hf Hf O O Hf O O Hf Hf Hf O O O O Hf O Hf Hf Hf Ba Ba O Te O O O O O Ba Te Ba O O O O Te Te O O", "tags": "11011110011110101111101110110111100101000000001100000110011111001001000012212211222112212211122211111112211121121222122111212212221122222111122111111111111111111111", "positions_angstrom": [[1.502, 2.598, 9.748], [1.624, 8.088, 9.474], [0.545, 3.571, 8.884], [1.615, 3.688, 12.268], [10.511, 4.716, 9.887], [8.964, 3.4, 11.696], [5.128, 1.937, 11.445], [4.433, 6.752, 5.297], [5.133, 9.379, 5.793], [5.819, 8.734, 12.886], [4.855, 5.48, 9.529], [10.012, 6.081, 10.56], [9.505, 10.17, 10.909], [8.955, 9.348, 6.934], [4.775, 9.602, 12.11], [5.259, 4.156, 5.353], [1.904, 6.194, 16.37], [9.686, 10.085, 12.553], [0.716, 9.491, 12.673], [5.536, 1.409, 10.0], [9.783, 5.836, 12.149], [8.358, 6.497, 8.188], [1.968, 9.972, 11.799], [6.55, 2.583, 11.908], [3.836, 2.855, 11.242], [4.256, 7.725, 7.735], [8.694, 6.553, 9.758], [1.739, 4.771, 15.538], [6.817, 6.023, 8.111], [4.94, 0.707, 12.49], [8.75, 8.853, 13.134], [9.496, 0.906, 13.396], [5.77, 10.408, 9.478], [9.848, 2.943, 7.91], [9.446, 10.3, 8.148], [3.24, 9.257, 12.511], [4.066, 5.213, 5.731], [2.193, 2.635, 11.258], [5.896, 3.523, 7.764], [5.955, 1.586, 5.838], [10.474, 4.151, 5.621], [6.244, 3.152, 6.218], [1.408, 8.662, 7.971], [2.59, 8.597, 5.73], [10.284, 9.016, 6.008], [8.441, 7.936, 7.508], [7.744, 2.91, 10.798], [8.298, 1.716, 9.847], [6.064, 0.06, 6.452], [7.864, 3.404, 6.031], [1.165, 8.214, 6.438], [2.559, 4.74, 5.284], [1.379, 4.453, 7.787], [7.284, 9.858, 9.57], [2.04, 1.086, 11.824], [1.242, 4.994, 6.235], [0.971, 6.608, 6.267], [2.66, 6.82, 9.453], [8.95, 4.566, 12.854], [8.703, 0.152, 9.599], [4.883, 9.47, 10.459], [7.133, 4.116, 9.921], [9.262, 3.897, 6.696], [3.867, 6.323, 8.524], [1.99, 9.426, 10.279], [5.434, 0.229, 7.952], [4.122, 8.143, 6.137], [0.475, 7.368, 10.366], [6.134, 4.733, 8.825], [9.126, 5.378, 7.337], [7.634, 10.082, 6.295], [3.843, 5.244, 7.33], [3.877, 1.343, 19.289], [5.483, 6.716, 22.875], [5.482, 9.439, 22.681], [0.126, 1.362, 19.313], [8.983, 6.716, 22.873], [7.235, 4.23, 24.636], [0.277, 6.57, 19.362], [0.159, 2.782, 20.773], [8.985, 9.439, 22.682], [0.232, 1.789, 24.686], [8.983, 2.937, 24.263], [8.98, 3.945, 20.578], [7.238, 1.3, 19.459], [3.732, 4.23, 24.636], [8.981, 1.465, 22.873], [3.633, 6.55, 19.261], [3.732, 7.038, 24.688], [7.232, 1.788, 24.692], [9.014, 9.187, 20.551], [0.25, 0.116, 20.971], [9.019, 5.292, 19.099], [8.984, 8.186, 24.265], [0.233, 7.038, 24.688], [0.234, 9.481, 24.639], [8.926, 0.071, 19.06], [1.99, 3.792, 20.606], [5.458, 5.069, 18.7], [9.026, 7.793, 19.008], [7.248, 2.788, 20.837], [7.318, 9.999, 15.348], [0.232, 8.05, 20.863], [0.232, 4.231, 24.636], [1.983, 2.936, 24.263], [7.343, 6.674, 19.312], [3.902, 5.314, 20.947], [0.55, 1.081, 16.963], [7.233, 9.479, 24.639], [3.638, 0.081, 20.89], [5.541, 2.472, 18.98], [8.984, 4.19, 22.679], [3.815, 2.776, 20.792], [1.984, 9.439, 22.682], [5.483, 4.19, 22.68], [5.483, 1.465, 22.876], [5.578, -0.012, 19.102], [5.483, 2.937, 24.263], [7.232, 5.601, 23.163], [1.95, 5.192, 19.268], [0.536, 6.31, 17.319], [0.169, 5.305, 21.057], [1.983, 1.464, 22.874], [8.951, 2.575, 18.882], [3.733, 1.789, 24.689], [3.732, 0.35, 23.164], [5.492, 3.917, 20.534], [7.233, 7.038, 24.69], [1.982, 4.19, 22.68], [1.983, 8.186, 24.264], [1.997, 2.303, 19.137], [5.479, 7.6, 19.083], [0.232, 5.6, 23.162], [5.484, 8.186, 24.265], [0.231, 0.35, 23.163], [1.982, 6.716, 22.872], [3.733, 9.48, 24.64], [3.427, 0.794, 17.193], [1.675, -0.231, 18.9], [1.976, 9.094, 20.62], [3.713, 8.036, 20.83], [7.232, 0.35, 23.165], [3.732, 5.601, 23.162], [5.466, 9.085, 20.548], [1.134, 2.526, 14.49], [2.252, 6.264, 13.218], [7.264, 0.1, 21.058], [1.896, -0.245, 17.016], [7.258, 6.249, 17.187], [1.989, 7.753, 19.068], [9.516, 3.947, 14.197], [3.316, 6.233, 17.253], [6.79, 3.63, 16.391], [7.324, 1.91, 14.468], [6.458, 6.751, 12.681], [9.439, 4.426, 16.77], [7.153, 5.349, 20.916], [7.12, 7.161, 14.5], [7.407, 4.999, 13.072], [4.854, 6.068, 13.162], [5.779, 5.155, 16.761], [8.331, 8.542, 15.008], [1.9, 7.4, 15.301], [7.267, 8.096, 20.798]]}, "run_times": ["melt and quench of 2 cells with the learned potential PET-MAD, 64 runs (164 atoms): 2,436 to 5,922 s each on 4 vCPUs (AMD EPYC, Intel Xeon).", "r²SCAN relaxation, 127 runs (164 atoms): 134 to 1,048 s each on 16 vCPUs (AMD EPYC, Intel Xeon).", "HSE06 single point, 4 runs (164 atoms): 400 to 877 s each on 16 vCPUs (AMD EPYC, Intel Xeon)."]}